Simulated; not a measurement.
{"formula": "Sc2Mg2Cu2AuZn", "space_group": "P-4m2", "property": "optical response and colour of a metal", "method": {"name": "r²SCAN", "program": "dft", "known_error": "In our tests on 21 metals, its reflectance near 633 nm missed the measured one by 4 percentage points in the median, but by 19 to 28 in copper, TiN and AuAl₂, and in an earlier test by 38 in VN."}, "notes": ["The spectrum is that of independent particles, without local fields or spin–orbit coupling. The free electrons' damping isn't calculated, but taken as 0.1 eV. The transitions between bands are smeared by 0.1 eV, and their lifetimes, which would smooth peaks and dips, are left out.", "A reflectance is a flat surface's at normal incidence, and the colour is that of its mirror reflection in daylight. They and ε are means over polarisations. The film is free-standing and has that mean ε, and the sunlight is AM1.5G. The sphere is far smaller than the wavelength, and a value for a range is a mean over photon energy. The dip is the lowest clear local minimum from 390 to 750 nm, and its place is only rough.", "r²SCAN puts the filled d bands of Cu too high, so any transitions from them begin too low, in a true metal by some tenths of an eV.", "The lowest plasmon is taken as the first energy at which ε₁ rises through zero with an ε₂ under 2, or under 5 if that zero is sharp. The strongest peak of energy loss can lie far higher. Over 8 eV ε₁ often grazes zero, so the plasmon can be many eV wide, and another zero could have counted. Its energy hasn't been tested against measurement."], "structure": {"cell": {"a": 4.575, "c": 6.485}, "sites": [["Sc", "2g", 0, 0.5, 0.2514], ["Mg", "2g", 0, 0.5, 0.7481], ["Cu", "1a", 0, 0, 0], ["Cu", "1c", 0.5, 0.5, 0.5], ["Au", "1b", 0.5, 0.5, 0], ["Zn", "1d", 0, 0, 0.5]], "relaxed_in": "r²SCAN", "starting_structure": "a calculated one from the Open Quantum Materials Database"}, "values": {"unscreened_plasma_energy_of_free_electrons_eV": 5.16, "polarisation_of_plasmon_and_onset": "none, as they are those of the mean ε", "lowest_plasmon_eV": 12.68, "interband_onset_eV": null, "reflectance_percent": {"450 nm": 38, "550 nm": 45, "633 nm": 60, "650 nm": 63}, "permittivity_at_633_nm": {"ε1": -6.0, "ε2": 7.4}, "dip_in_reflectance": {"wavelength_nm": 440, "reflectance_percent": 37}, "interband_ε2": {"0.5 eV": 102, "0.75 eV": 48, "1 eV": 27, "1.25 eV": 18, "1.5 eV": 11, "2 eV": 7.0, "3 eV": 9.4, "5 eV": 8.3}, "plasmonic_quality_−ε1/ε2_at_633_nm": 0.81, "colour_CIELAB": {"L*": 74, "a*": 8, "b*": 11, "C*": 13}, "sunlight_absorbed_by_an_opaque_piece_percent": 34, "daylight_through_a_10_nm_film_percent": 47, "width_of_hyperbolic_range_eV": 0.0, "absorption_of_a_small_sphere_in_water_um2_per_um3": {"400 to 700 nm": 28, "700 to 1350 nm": 4.6}, "mean_interband_ε2_from_800_to_2500_nm": 36}, "ground_state": {"method": "r²SCAN", "program": "dft", "energy_above_hull_meV_per_atom": 37, "magnetic_order": "none"}, "notes_on_the_results": {"notes": ["The free electrons' plasma energy is 5.16 eV (5.2 across c and 5.1 along c). The mean ε₁ first rises through zero at 2.60 eV, but with an ε₂ of 8.2 that is too damped to count as a plasmon. The lowest zero that is sharp, or has little loss, is the plasmon at 12.68 eV.", "Up to 8 eV, the mean ε₂ of the transitions between bands has a local peak of 10 at 4.0 eV. It is already over 1 at 0.3 eV, the lowest energy that is looked at, so no onset is given. A clear window, in which it stays under 1 just above the plasmon, is looked for only where the plasmon lies under 5 eV.", "Between 0.5 and 5 eV, a small sphere of it in water absorbs with its most prominent peak at 2.17 eV, where its cross-section for each volume is 31 μm² per μm³ and ε is −3.1 + 7.2i. By 5 eV that cross-section has risen further, to 57. The sphere's plasmon needs ε₁ near −3.5 and a small ε₂.", "From 2.60 eV to 2.77 eV, ε₁ is negative for one polarisation and positive for another, and that is the widest of several such stretches. But to count as hyperbolic it has to be larger in size than ε₂ in both, and no such range is 0.05 eV wide. Within that stretch it comes nearest at 2.68 eV, where ε is 0.55 + 8.0i across c and −0.34 + 8.8i along c."]}, "run_times": {"this_property": ["r²SCAN single point with independent-particle optics (8 atoms, 490 k-points, 245-point k-mesh for the optics, 109 bands, k·p interpolation between the k-points): 70 s on 4 vCPUs (AMD EPYC)."]}}